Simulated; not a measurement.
{"formula": "LuSF", "space_group": "R-3m", "property": "electric field gradients and quadrupole couplings", "method": {"name": "r²SCAN", "program": "dft", "known_error": "In our tests on 74 crystals, 83 quadrupole couplings of various elements lay typically 10% from the measured ones, and within 25% four times in five, though small ones can be far off."}, "notes": ["The gradients are for atoms at rest. Vzz is the tensor's principal value of largest size. A coupling is the size of eQVzz/h, for the isotope's tabulated quadrupole moment Q (Stone, IAEA, INDC(NDS)-0833, 2021). A site's number counts its element's sites in the structure's order.", "Spin–orbit coupling is left out, which can move the gradients at and beside Lu. In our tests it moved some heavy elements' by next to nothing, and Bi's in Bi₂Se₃ by over half.", "The remaining notes are on the crystal's structure and ground state.", "A real form can lie above another if it is made at high pressure or temperature. DFT can also misrank two forms, as r²SCAN puts rutile above anatase, and hcp Co above bcc.", "The gap in r²SCAN is typically 20 to 30% too narrow, by our tests."], "caution": "The crystal's structure or ground state is in some doubt; see the notes after the results.", "values": {"sites": {"Lu1": {"Vzz_1e21_V_per_m2": 7.17, "asymmetry": 0.0, "isotope": "175Lu", "quadrupole_coupling_size_MHz": 605, "highest_NQR_line_MHz": 130}, "Lu2": {"Vzz_1e21_V_per_m2": 2.49, "asymmetry": 0.0, "isotope": "175Lu", "quadrupole_coupling_size_MHz": 210, "highest_NQR_line_MHz": 45.0}, "S": {"Vzz_1e21_V_per_m2": 1.37, "asymmetry": 0.0, "Vzz_axis": "along c (towards a neighbouring Lu)", "isotope": "33S", "quadrupole_coupling_size_MHz": 2.31, "highest_NQR_line_MHz": 1.15}, "F": {"Vzz_1e21_V_per_m2": -2.7, "asymmetry": 0.0}}}, "structure": {"cell": {"a": 3.913, "c": 24.841}, "sites": [["Lu", "3a", 0, 0, 0], ["Lu", "3b", 0, 0, 0.5], ["S", "6c", 0, 0, 0.1088], ["F", "6c", 0, 0, 0.3189]], "relaxed_in": "r²SCAN", "starting_structure": "a measured one from the Crystallography Open Database"}, "ground_state": {"method": "r²SCAN", "program": "dft", "energy_above_hull_meV_per_atom": 22, "magnetic_order": "none"}, "notes_on_the_results": {"notes": ["By Löwdin's projections, S's p orbital along the axis of Vzz holds 1.58 electrons, and the two across it 1.62 each on average. These counts move charge from anions to cations, so they compare only between sites with like neighbours, and to about 0.03 electron. In our tests an imbalance of under 0.2 electron followed the gradient poorly.", "The remaining notes are on the crystal's structure and ground state.", "The crystal lies 22 meV per atom above another structure of this formula, one from our own calculations in space group Pnma."]}, "run_times": {"this_property": ["r²SCAN single point with electric field gradients (6 atoms, 432 k-points): 6 s on 4 vCPUs (AMD EPYC).", "r²SCAN single point (6 atoms, 432 k-points): 8 s on 4 vCPUs (AMD EPYC).", "Together these used 56 vCPU-seconds."]}}